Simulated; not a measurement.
{"formula": "CsInMo2O8", "space_group": "P-3m1", "property": "band gap", "method": {"name": "HSE06, without phonons or spin–orbit coupling, but for the values that name the coupling", "program": "dft"}, "values": {"band_gap_eV": 5.75, "gap_type": "direct", "valence_top_at": "M", "conduction_bottom_at": "M", "least_direct_gap_eV": 5.75, "band_gap_with_spin_orbit_eV": 5.75}, "structure": {"cell": {"a": 5.88, "c": 8.112}, "sites": [["Cs", "1a", 0, 0, 0], ["In", "1b", 0, 0, 0.5], ["Mo", "2d", "1/3", "2/3", 0.2744], ["O", "2d", "1/3", "2/3", 0.0622], ["O", "6i", 0.1673, 0.8327, 0.342]], "relaxed_in": "r²SCAN", "starting_structure": "a calculated one from the Open Quantum Materials Database"}, "ground_state": {"method": "r²SCAN", "program": "dft", "energy_above_hull_meV_per_atom": 0, "band_gap_eV": 4.67, "magnetic_order": "none"}, "notes_on_the_results": {"notes": ["Spin–orbit coupling doesn't change the gap in r²SCAN on this structure, and so is taken not to change HSE06's."], "on_the_method": {"known_error": "In our tests on 35 oxides of early transition metals to which it gave over 4 eV, HSE06's gap was always wider than the measured one, mostly an edge of absorption, by 1.0 eV on average."}}, "run_times": {"this_property": ["HSE06 single point with band energies (12 atoms, 36 k-points, bands at 4 k-points): 30 s on 16 vCPUs (Intel Xeon).", "r²SCAN+SOC single point with band energies (12 atoms, 48 k-points, with a search for the band edges over many further k-points): 14 s on 16 vCPUs (Intel Xeon).", "Together these used 12 vCPU-minutes.", "Of these, the runs added for a study of the band edges with spin–orbit coupling (methods run: r²SCAN+SOC) used 3.7 vCPU-minutes.", "A calculation may also rest on runs that weren't added for it."]}}